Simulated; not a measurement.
{"formula": "PdSe", "space_group": "P4_2/mbc", "property": "relaxed structure and ground state", "method": {"name": "r²SCAN+D3", "program": "dft", "in_general": "The crystal is relaxed with density functional theory in a plane-wave PAW code, using r²SCAN+D3, with spin. That is r²SCAN, a meta-GGA functional, with the D3(BJ) correction for dispersion forces. DFT starts from a learned potential's guess (PET-MAD or PET-OMat) where that lies near the starting structure, and from the starting structure too where the guess goes far. A few collinear magnetic orders are tried wherever a moment survives, and the relaxation keeps the starting symmetry unless such an order lowers it. All this is at 0 K, for perfectly ordered crystals, without zero-point energy, spin–orbit coupling or a Hubbard U. D3 adds an attraction between pairs of atoms, whose strength goes by their elements and their numbers of neighbours. It is used with Becke–Johnson damping and without its three-body term. D4 has one, but its pair terms differ too, since they depend on charges and have other fitted numbers. In the binding between layers, chains or molecules, that difference outweighed the triples in about half of 38 crystals that we compared. For some elements the pairs' strength can change abruptly with the number of neighbours, which put steps of up to 75 meV per atom in the energies of their measured crystals as we scaled the cells. Such steps turned up with Cr, Mn, Fe, Co, Ni, Ge, Mo, Tc, Ru, Pd, In, Sn, W, Re, Tl and Pb, though seldom with some of them."}, "notes": ["The dispersion term of r²SCAN+D3 can change abruptly with an atom's number of neighbours. As we scaled measured crystals' cells, this put steps of up to 2 meV per atom in the energies of some with Pd. We didn't check this crystal or its elements' references for such a step. One could make its cell and energy wrong."], "values": {"volume_Å3_per_atom": 19.75, "density_g_per_cm3": 7.79, "formation_energy_eV_per_atom": -0.378, "band_gap_eV": 0.35, "least_direct_gap_eV": 0.51, "magnetic_order": "none"}, "structure": {"cell": {"a": 11.628, "c": 7.01}, "sites": [["Pd", "8g", 0.1127, 0.6127, 0.25], ["Pd", "8h", 0.0452, 0.1298, 0], ["Pd", "8h", 0.2317, 0.3575, 0], ["Se", "8g", 0.4034, 0.9034, 0.25], ["Se", "16i", 0.1098, 0.8228, 0.2252]], "relaxed_in": "r²SCAN+D3", "starting_structure": "a measured one from the Crystallography Open Database", "before_relaxation": {"space_group": "P4_2/mbc", "cell": {"a": 11.565, "c": 6.998}, "sites": [["Pd", "8g", 0.1126, 0.6126, 0.25], ["Pd", "8h", 0.0451, 0.1307, 0], ["Pd", "8h", 0.2318, 0.3578, 0], ["Se", "8g", 0.4033, 0.9033, 0.25], ["Se", "16i", 0.1101, 0.823, 0.2248]]}}, "measured": ["Measured at 153 K: a = 11.565 Å and c = 6.998 Å (Zeitschrift für Kristallographie - New Crystal Structures 216, 485, 2001; COD 8101145). The relaxed volume is 1.3% larger. In the measured cell, the relaxed fractional coordinates put every atom within 0.01 Å of its measured place."], "notes_on_the_results": {"notes": ["Relaxed PdSe: space group P4_2/mbc, 48 atoms in the primitive cell, 19.75 Å³ per atom, 7.79 g/cm³", "Neighbours: Pd1 has 4 Se (2 at 2.44 and 2 at 2.45 Å) [PdSe₄ square, angles 81 to 94°]. Pd2 has 4 Se (2 at 2.46 and 2 at 2.47 Å) [PdSe₄ square, angles 80 to 102°]. Pd3 has 4 Se (2 at 2.41 and 2 at 2.46 Å) [PdSe₄ square, angles 80 to 93°]. Se1 has 4 Pd (2 at 2.41 and 2 at 2.44 Å). Se2 has 4 Pd (1 at 2.45, 2 at 2.46 and 1 at 2.47 Å). The shortest Pd–Pd distance is 3.20 Å.", "Formation energy: −0.378 eV per atom, from fcc Pd (space group Fm-3m, ferromagnetic in r²SCAN+D3, unlike the real metal; the moments lower it by about 10 meV per atom) and trigonal Se (space group P3_121).", "Magnetism: no moments survive from a start with parallel spins.", "Band gap (r²SCAN+D3): 0.35 eV, indirect, from Γ to a point near k = (0.47, 0, 0.5). The least direct gap is 0.51 eV, at a point near k = (0.42, 0, 0.5). Here k is in the reciprocal axes of the conventional cell."]}, "run_times": {"this_calculation": ["The learned potential PET-MAD, first guess at the structure, which DFT may not use (48 atoms): 14 s on 4 vCPUs (AMD EPYC).", "r²SCAN+D3 single point, 3 runs (48 atoms): from 23 s (54 k-points) to 37 s (64 k-points) on 16 vCPUs (AMD EPYC), summing to 90 s.", "r²SCAN+D3 relaxation (48 atoms, 24 k-points, 5 steps): 31 s on 16 vCPUs (AMD EPYC).", "r²SCAN+D3 single point with band energies, 3 runs (48 atoms, 24 k-points): from 28 s (bands at 8 k-points) to 32 s (bands at 25 k-points) on 16 vCPUs (AMD EPYC), summing to 89 s.", "s-dftd3, D3 dispersion energies at several volumes (48 atoms): 2 s on 4 vCPUs (AMD EPYC).", "Together these used 57 vCPU-minutes."]}}